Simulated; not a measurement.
{"formula": "Bi2FeAlO6", "space_group": "R3", "property": "phonon spectrum", "method": {"name": "harmonic phonons by finite displacements in r²SCAN+U", "program": "The DFT code for the forces and phonopy 4.13 for the interpolation, with our own scripts for the force constants and sums", "known_error": "In our tests of r²SCAN on magnetic insulators, mostly with a U, the highest optical frequency at Γ, without any longitudinal shift, was typically 1% from the measured one and at worst 35% (17 crystals), and the entropy, which lacks the spins' part, up to 22% too low (4)."}, "notes": ["The force constants are from frozen waves at 8 distinct wavevectors, on a superlattice that is at least 10 Å across.", "Its magnetic state has less symmetry than its space group, as has any distortion that comes with it, which can split modes, and where it makes two kinds of one named point, the softer is listed.", "The LO–TO splitting is from Born charges and ε∞ found by perturbation theory with PBEsol+U, on the crystal as relaxed in PBEsol+U, with a U of 3.5 eV on Fe, so the longitudinal modes and the highest frequency are less sure than the rest.", "The sums over the modes are given whether or not the crystal survives to each temperature, and leave out anharmonicity, thermal expansion and the spins' part.", "An instability between the calculated wavevectors could be missed, as could a weak one to a uniform strain.", "The Debye temperature is that of a Debye spectrum with the same mean frequency, and can lie far from the usual one, which rests on the sound waves.", "The dispersion's lines are in the reciprocal axes of the conventional cell, and run from Γ up to the wave that doubles the primitive cell. A point with * is interpolated, which is least sure for the lowest branches, and can make a real mode imaginary. At ζ = 0 the longitudinal modes have their shift for that direction. The moments make some equivalent directions unlike. Each line is only one of those, and its indices don't say which.", "Wavevectors q are in the reciprocal axes of the conventional cell.", "The vibrations are calculated without spin–orbit coupling, which can shift them with such heavy atoms.", "The remaining notes are on the crystal's structure and ground state.", "In our tests on oxides, the gap in r²SCAN with a U missed measured ones by 0.5 eV on average, and was about as often too wide as too narrow.", "r²SCAN+U can choose the wrong magnetic order, or give one to a crystal that really has none."], "values": {"has_imaginary_modes": false, "highest_frequency_cm-1": 707, "optical_frequencies_at_gamma_cm-1": [79, 79, 120, 136, 136, 155, 237, 245, 245, 278, 279, 295, 319, 361, 362, 372, 372, 406, 407, 415, 479, 479, 487, 562, 562, 579, 707], "frequencies_at_zone_boundary_cm-1": {"q = (0, 1/2, 1)": [53, 62, 71, 78, 103, 108, 156, 188, 199, 226, 249, 263, 277, 305, 315, 325, 356, 365, 382, 391, 416, 445, 484, 501, 525, 551, 558, 570, 625, 674], "q = (0, 0, 3/2)": [55, 55, 69, 69, 102, 114, 200, 200, 220, 220, 234, 261, 277, 278, 289, 326, 360, 361, 392, 392, 427, 427, 494, 494, 517, 534, 534, 556, 666, 686], "q = (1/2, 0, 1/2)": [56, 61, 78, 82, 86, 97, 162, 179, 202, 215, 265, 271, 291, 301, 308, 322, 356, 371, 374, 398, 414, 431, 475, 489, 502, 534, 544, 553, 678, 684]}, "dispersion_cm-1": {"(ζ, 0, 0)": {"ζ = 0": [0, 0, 0, 79, 87, 120, 136, 155, 193, 237, 245, 252, 279, 295, 319, 328, 361, 367, 372, 401, 406, 415, 458, 479, 487, 516, 562, 579, 631, 707], "ζ = 3/4*": [46, 67, 73, 79, 102, 107, 178, 191, 219, 231, 247, 256, 271, 287, 303, 318, 363, 374, 381, 397, 414, 425, 477, 491, 526, 539, 544, 562, 649, 688], "ζ = 3/2": [53, 62, 71, 78, 103, 108, 156, 188, 199, 226, 249, 263, 277, 305, 315, 325, 356, 365, 382, 391, 416, 445, 484, 501, 525, 551, 558, 570, 625, 674]}, "(ζ, ζ, 0)": {"ζ = 0": [0, 0, 0, 79, 87, 120, 136, 155, 193, 237, 245, 252, 279, 295, 319, 328, 361, 367, 372, 401, 406, 415, 458, 479, 487, 516, 562, 579, 631, 707], "ζ = 1/3*": [58, 66, 77, 87, 88, 104, 172, 202, 216, 228, 240, 264, 272, 297, 316, 338, 347, 366, 382, 404, 420, 427, 469, 484, 525, 544, 552, 562, 663, 670], "ζ = 1/2": [53, 62, 71, 78, 103, 108, 156, 188, 199, 226, 249, 263, 277, 305, 315, 325, 356, 365, 382, 391, 416, 445, 484, 501, 525, 551, 558, 570, 625, 674]}, "(0, 0, ζ)": {"ζ = 0": [0, 0, 0, 79, 79, 120, 136, 136, 195, 239, 245, 245, 279, 279, 312, 361, 362, 371, 372, 372, 406, 407, 479, 479, 483, 543, 562, 562, 614, 707], "ζ = 3/4*": [35, 36, 76, 80, 86, 114, 159, 161, 209, 238, 246, 246, 276, 278, 301, 352, 356, 358, 378, 389, 417, 421, 483, 484, 501, 550, 550, 553, 635, 703], "ζ = 3/2": [55, 55, 69, 69, 102, 114, 200, 200, 220, 220, 234, 261, 277, 278, 289, 326, 360, 361, 392, 392, 427, 427, 494, 494, 517, 534, 534, 556, 666, 686]}}, "density_of_states": {"bin_width_cm-1": 40, "percent_of_modes": [1, 11, 8, 1, 6, 7, 9, 8, 5, 10, 7, 3, 6, 9, 3, 1, 4, 2]}, "mean_frequency_cm-1": 326, "mean_frequency_by_element_cm-1": {"Bi": 99, "Fe": 252, "Al": 389, "O": 404}, "debye_temperature_of_the_mean_frequency_K": 626, "widest_gap_cm-1": 35, "branch_groups": [{"branches": 6, "range_cm-1": [0, 120], "kinetic_energy_percent": {"Bi": 89}}, {"branches": 22, "range_cm-1": [136, 579], "kinetic_energy_percent": {"O": 72, "Al": 13, "Fe": 12}}, {"branches": 2, "range_cm-1": [614, 707], "kinetic_energy_percent": {"O": 91}}], "zero_point_energy_meV_per_atom": 60.7, "vibrational_free_energy_meV_per_atom": {"50 K": 60, "100 K": 58, "200 K": 47, "298 K": 28, "600 K": -66, "1000 K": -247}, "vibrational_entropy_J_per_K_mol_atoms": {"50 K": 2.2, "100 K": 6.3, "200 K": 14.7, "298 K": 21.9, "600 K": 37.2, "1000 K": 49.4}, "isochoric_heat_capacity_J_per_K_mol_atoms": {"50 K": 3.8, "100 K": 8.5, "200 K": 16.0, "298 K": 19.8, "600 K": 23.4, "1000 K": 24.4}, "isochoric_specific_heat_at_298_K_J_per_g_K": 0.331, "mean_on_site_force_constant_N_per_m": {"Bi": 182, "Fe": 244, "Al": 263, "O": 175}, "rms_displacement_along_one_axis_at_298_K_Å": {"Bi": 0.083, "Fe": 0.073, "Al": 0.069, "O": 0.085}, "rms_displacement_along_one_axis_at_0_K_Å": {"Bi": 0.032, "Fe": 0.039, "Al": 0.044, "O": 0.057}, "rms_displacement_by_axis_at_298_K_Å": {"Bi": {"c": 0.072, "perpendicular to c": 0.087}, "Fe": {"c": 0.072, "perpendicular to c": 0.074}, "Al": {"c": 0.071, "perpendicular to c": 0.068}, "O": {"c": 0.083, "perpendicular to c": 0.086}}}, "structure": {"cell": {"a": 5.488, "c": 13.665}, "sites": [["Bi", "3a", 0, 0, 0], ["Bi", "3a", 0, 0, 0.4974], ["Fe", "3a", 0, 0, 0.2234], ["Al", "3a", 0, 0, 0.7188], ["O", "9b", 0.1143, 0.7755, 0.7861], ["O", "9b", 0.124, 0.3573, 0.2907]], "relaxed_in": "r²SCAN+U (U = 2.5 eV on Fe)", "starting_structure": "a calculated one from the Open Quantum Materials Database"}, "ground_state": {"method": "r²SCAN+U", "program": "dft", "energy_above_hull_meV_per_atom": 45, "magnetic_order": "antiferromagnetic"}, "notes_on_the_results": {"notes": ["The optical frequencies at Γ are without the shift of the longitudinal modes, which takes none above the highest.", "The zone's boundary is listed only where a wave doubles the cell. The softest mode there has 94% of its kinetic energy on Bi, and moves the atoms mostly perpendicular to c. Bi moves furthest.", "The forces are those of its calculated antiferromagnetic order at 0 K."]}, "run_times": {"this_property": ["r²SCAN+U single point, 280 runs (spin-polarised): from 13 s (20 atoms, 96 k-points) to 52 s (40 atoms, 48 k-points) on 16 vCPUs (AMD EPYC), summing to 2.4 h.", "PBEsol+U single point (20 atoms, 36 k-points, spin-polarised): 17 s on 4 vCPUs (AMD EPYC).", "PBEsol+U single point (20 atoms, 168 k-points, spin-polarised): 22 s on 16 vCPUs (AMD EPYC).", "PBEsol+U relaxation (20 atoms, 36 k-points, spin-polarised, 6 steps): 12 s on 16 vCPUs (AMD EPYC).", "PBEsol+U single point with band energies, 3 runs (20 atoms, 168 k-points, spin-polarised): from 30 s (bands at 38 k-points) to 45 s (bands at 152 k-points) on 16 vCPUs (AMD EPYC), summing to 1.8 min.", "PBEsol+U DFPT permittivity and Born charges with their ground state (20 atoms, 64 k-points, further k-points of its own for the field's response, spin-polarised): 97 s on 16 vCPUs (AMD EPYC).", "phonopy, phonon spectrum and thermal properties from given force constants (10 atoms): 7 s on 4 vCPUs (AMD EPYC).", "phonopy, phonon density of states from given force constants (10 atoms): 4 s on 4 vCPUs (AMD EPYC).", "phonopy, phonon dispersion from given force constants (10 atoms): 2 s on 4 vCPUs (AMD EPYC).", "Together these used 39 vCPU-hours."]}}